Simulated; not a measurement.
{"material": "Ba(110) on TaN-ended Ta₂N(−12−11) (ε-Fe₂N structure)", "family": "metal films on conducting carbides and nitrides", "design": {"metal": "Ba(110)", "substrate": "Ta2N(-12-11):TaN"}, "interface": "Ba(110) on TaN-ended Ta₂N(−12−11) (ε-Fe₂N structure)", "metal_structure": "bcc", "model": "A clean film on a clean face, at 0 K. It is strained to a common cell with at least six of its atoms to a layer, and never to a smaller one or a multiple of that, even where the two lattices match, so it usually meets the face at many different sites. The work of adhesion is the work to part them, or twice the metal's surface energy if that is less. The contact angle follows from it by the Young–Dupré equation.", "method": "r²SCAN+rVV10 with PAW at 450 eV, in the DFT code. The learned potential PET-MAD searched for the face's reconstruction and the film's placing, and DFT relaxed the lowest that it found, with the ceramic's lower half held and the film's outer layers rigid. There is no dipole correction. Each material's crystal and surface energy, and an insulator's band edges, were calculated once beforehand, and aren't among this design's timed runs.", "check_against_measurements": {"summary": "The work of adhesion was compared with published wetting, mostly read at second hand (Samsonov 1980, Xiao 1996, Nicholas 1998, Frage 2002, and others). Nearly all is of liquid drops, whose works were divided by 0.78, the median ratio of the liquids' measured tensions to the calculated surface energies. Only six pairs on these crystals were scored, too few for a verdict. Changes between Ag, Cu, Co and Ni on TiN were 0.89 J/m² off, against 1.68 for predicting none. The one change of substrate was 2.7 J/m² off, against a single doubtful angle for Co on ZrN, so the least change is supported only for a change of metal. On TiN and TiC, Ag, Cu, Co and Sn came out 0.5 to 1.2 J/m² too high. Pairs that reacted in the laboratory or were disputed were left out, though some are allowed here, such as Co on TiC. The angle was not scored, and the height is unchecked. Those six are all on the rock salt structure. Two that were found later, Cu on Mo₂C and Ag on Ti₂SnC, were missed by 0.1 and 0.2 J/m². The second was calculated to wet fully, so its value is just twice silver's surface energy. The other structures are unchecked, as are films of Sb, Bi and compounds.", "properties": {"work of adhesion": {"bar": "missed, with an error in a change of 1.30 J/m² where at most 0.45 was allowed, on 4 independent changes where 8 were needed", "least_change_taken_as_resolved": "1.5 J/m²"}}}, "warnings": ["This face's ending names its highest atoms, or an ionic crystal's highest cation, which needn't make up its whole outer plane.", "To fit the cell, the film is strained by over 7% in one direction, far more than a thick film would hold. The work to part is that strained film's, while the metal's surface energy, which sets the contact angle and caps the work of adhesion, is the unstrained one."], "work_of_adhesion_J_per_m2": 0.8, "work_to_part_J_per_m2": 1.62, "work_to_part_before_sides_relax_J_per_m2": 1.77, "work_to_part_by_PET_MAD_J_per_m2": 1.41, "given_back_as_sides_relax_J_per_m2": {"film": 0.08, "ceramic": 0.07}, "contact_angle_degrees": 0, "metal_surface_energy_J_per_m2": 0.4, "ceramic_surface_energy_mean_of_both_faces_J_per_m2": 2.78, "first_layer_above_highest_ceramic_atom_angstrom": 2.83, "first_layer_to_nearest_ceramic_atom": {"Ba–Ta": {"least_angstrom": 3.17, "mean_angstrom": 3.34, "film_atoms": 6, "film_atoms_near_the_least": 5, "near_means_within_angstrom": 0.35}, "Ba–N": {"least_angstrom": 2.84, "mean_angstrom": 3.4, "film_atoms": 6, "film_atoms_near_the_least": 4, "near_means_within_angstrom": 0.35}}, "in_the_top_angstrom_of_a_cell_of_the_bare_face": "2 N and 6 Ta", "area_angstrom2": 102.1, "film_principal_strains": [0.0539, -0.0898], "angle_as_laid_between_film_shortest_in_plane_bond_and_face_shortest_repeat_degrees": 17.0, "k_mesh": [3, 2, 1], "crystals": ["Ta₂N is indexed in P-31m, with a = 5.279 Å, c = 4.921 Å, as DFT relaxed it. It started from the Materials Project's entry mp-1079438, which PET-MAD relaxed first."], "structure_relaxed_by_PET_MAD": {"cell_angstrom": [[5.792, 7.075, 0.0], [-8.641, 7.075, 0.0], [0.0, 0.0, 32.773]], "elements": ["Ta", "Ta", "Ta", "Ta", "Ta", "Ta", "N", "N", "N", "N", "Ta", "Ta", "Ta", "Ta", "Ta", "Ta", "N", "N", "Ta", "Ta", "Ta", "Ta", "Ta", "Ta", "N", "N", "N", "N", "Ta", "Ta", "Ta", "Ta", "Ta", "Ta", "N", "N", "Ta", "Ta", "Ta", "Ta", "Ta", "Ta", "N", "N", "N", "N", "Ta", "Ta", "Ta", "Ta", "Ta", "Ta", "N", "N", "Ta", "Ta", "Ta", "Ta", "Ta", "Ta", "N", "N", "N", "N", "Ta", "Ta", "Ta", "Ta", "Ta", "Ta", "N", "N", "Ba", "Ba", "Ba", "Ba", "Ba", "Ba", "Ba", "Ba", "Ba", "Ba", "Ba", "Ba", "Ba", "Ba", "Ba", "Ba", "Ba", "Ba", "Ba", "Ba", "Ba", "Ba", "Ba", "Ba"], "positions_angstrom": [[-6.649, 5.451, 13.551], [0.525, 5.476, 13.522], [-1.358, 3.166, 13.608], [-2.714, 10.25, 13.454], [2.439, 7.76, 13.562], [-4.755, 7.748, 13.549], [-1.606, 5.272, 13.613], [-2.988, 12.336, 13.595], [0.336, 7.617, 13.579], [-6.858, 7.583, 13.624], [0.068, 9.754, 13.185], [1.51, 2.668, 13.345], [-3.764, 5.075, 13.261], [3.479, 5.114, 13.319], [-0.317, 0.291, 13.213], [-1.761, 7.375, 13.18], [-1.857, 1.542, 12.315], [-3.296, 8.601, 12.278], [-3.357, 2.76, 11.326], [-4.813, 9.843, 11.34], [-1.479, 5.136, 11.311], [-2.916, 12.232, 11.287], [0.47, 7.506, 11.288], [-6.758, 7.518, 11.309], [0.279, 9.651, 11.139], [1.694, 2.58, 11.22], [-3.617, 4.902, 11.176], [3.6, 4.91, 11.201], [-3.783, 7.053, 10.924], [3.442, 7.055, 10.945], [-1.873, 9.367, 10.908], [-0.434, 2.317, 10.947], [-5.751, 4.715, 10.939], [1.476, 4.703, 10.976], [-7.217, 5.917, 9.97], [0.0, 5.902, 9.968], [-0.046, 0.038, 8.975], [-1.471, 7.113, 8.975], [0.46, 9.472, 8.974], [1.884, 2.397, 8.974], [-3.403, 4.754, 8.974], [3.814, 4.754, 8.974], [-3.608, 6.893, 8.788], [3.608, 6.893, 8.788], [-1.678, 9.251, 8.788], [-0.253, 2.177, 8.788], [-1.838, 11.378, 8.619], [-0.414, 4.303, 8.619], [-5.725, 6.631, 8.619], [1.492, 6.631, 8.619], [-2.381, 1.95, 8.574], [-3.805, 9.024, 8.574], [1.892, 10.266, 7.622], [-5.324, 10.266, 7.622], [-5.412, 4.431, 6.736], [1.805, 4.431, 6.736], [-3.42, 6.739, 6.606], [3.796, 6.739, 6.606], [-1.487, 9.098, 6.606], [-0.062, 2.023, 6.606], [-1.685, 11.241, 6.297], [-0.261, 4.166, 6.297], [-5.561, 6.509, 6.298], [1.656, 6.509, 6.298], [1.37, 8.58, 6.499], [-5.846, 8.58, 6.499], [-2.348, 4.039, 6.504], [-3.772, 11.113, 6.504], [-7.742, 6.339, 6.347], [-0.525, 6.339, 6.347], [5.266, 7.505, 5.5], [-1.951, 7.505, 5.5], [4.243, 8.096, 16.508], [7.219, 11.731, 16.537], [3.281, 12.889, 16.332], [-0.594, 14.346, 16.513], [0.446, 9.413, 16.263], [2.327, 17.638, 16.43], [4.708, 5.85, 20.163], [7.62, 9.416, 20.237], [3.768, 10.602, 20.135], [-0.096, 11.722, 20.121], [6.656, 14.157, 20.142], [2.8, 15.286, 20.125], [4.229, 8.223, 23.731], [7.125, 11.76, 23.731], [3.279, 12.94, 23.731], [-0.567, 14.119, 23.731], [0.383, 9.402, 23.731], [2.33, 17.656, 23.731], [4.704, 5.865, 27.273], [7.6, 9.402, 27.273], [3.754, 10.581, 27.273], [-0.092, 11.76, 27.273], [6.65, 14.119, 27.273], [2.804, 15.298, 27.273]]}, "structure_relaxed_by_DFT": {"cell_angstrom": [[5.792, 7.075, 0.0], [-8.641, 7.075, 0.0], [0.0, 0.0, 32.773]], "elements": ["Ta", "Ta", "Ta", "Ta", "Ta", "Ta", "N", "N", "N", "N", "Ta", "Ta", "Ta", "Ta", "Ta", "Ta", "N", "N", "Ta", "Ta", "Ta", "Ta", "Ta", "Ta", "N", "N", "N", "N", "Ta", "Ta", "Ta", "Ta", "Ta", "Ta", "N", "N", "Ta", "Ta", "Ta", "Ta", "Ta", "Ta", "N", "N", "N", "N", "Ta", "Ta", "Ta", "Ta", "Ta", "Ta", "N", "N", "Ta", "Ta", "Ta", "Ta", "Ta", "Ta", "N", "N", "N", "N", "Ta", "Ta", "Ta", "Ta", "Ta", "Ta", "N", "N", "Ba", "Ba", "Ba", "Ba", "Ba", "Ba", "Ba", "Ba", "Ba", "Ba", "Ba", "Ba", "Ba", "Ba", "Ba", "Ba", "Ba", "Ba", "Ba", "Ba", "Ba", "Ba", "Ba", "Ba"], "positions_angstrom": [[-6.668, 5.442, 13.548], [0.526, 5.48, 13.503], [-1.334, 3.198, 13.541], [-2.72, 10.264, 13.441], [2.393, 7.753, 13.524], [-4.82, 7.713, 13.452], [-1.655, 5.271, 13.58], [-3.062, 12.317, 13.588], [0.3, 7.667, 13.558], [-6.9, 7.623, 13.6], [0.086, 9.77, 13.15], [1.506, 2.684, 13.265], [-3.772, 5.052, 13.19], [3.448, 5.07, 13.242], [-0.35, 0.273, 13.3], [-1.766, 7.365, 13.196], [-1.871, 1.534, 12.351], [-3.292, 8.596, 12.331], [-3.365, 2.76, 11.288], [-4.812, 9.844, 11.295], [-1.475, 5.144, 11.293], [-2.902, 12.232, 11.291], [0.455, 7.501, 11.276], [-6.781, 7.501, 11.301], [0.285, 9.645, 11.111], [1.698, 2.577, 11.172], [-3.61, 4.894, 11.133], [3.601, 4.899, 11.162], [-3.798, 7.054, 10.931], [3.427, 7.059, 10.954], [-1.878, 9.406, 10.923], [-0.451, 2.323, 10.96], [-5.744, 4.709, 10.905], [1.475, 4.697, 10.939], [-7.218, 5.91, 9.968], [0.005, 5.9, 9.965], [-0.046, 0.038, 8.975], [-1.471, 7.113, 8.975], [0.46, 9.472, 8.974], [1.884, 2.397, 8.974], [-3.403, 4.754, 8.974], [3.814, 4.754, 8.974], [-3.608, 6.893, 8.788], [3.608, 6.893, 8.788], [-1.678, 9.251, 8.788], [-0.253, 2.177, 8.788], [-1.838, 11.378, 8.619], [-0.414, 4.303, 8.619], [-5.725, 6.631, 8.619], [1.492, 6.631, 8.619], [-2.381, 1.95, 8.574], [-3.805, 9.024, 8.574], [1.892, 10.266, 7.622], [-5.324, 10.266, 7.622], [-5.412, 4.431, 6.736], [1.805, 4.431, 6.736], [-3.42, 6.739, 6.606], [3.796, 6.739, 6.606], [-1.487, 9.098, 6.606], [-0.062, 2.023, 6.606], [-1.685, 11.241, 6.297], [-0.261, 4.166, 6.297], [-5.561, 6.509, 6.298], [1.656, 6.509, 6.298], [1.37, 8.58, 6.499], [-5.846, 8.58, 6.499], [-2.348, 4.039, 6.504], [-3.772, 11.113, 6.504], [-7.742, 6.339, 6.347], [-0.525, 6.339, 6.347], [5.266, 7.505, 5.5], [-1.951, 7.505, 5.5], [4.024, 8.483, 16.685], [7.127, 11.867, 16.656], [3.026, 12.753, 16.26], [-0.661, 14.852, 16.397], [-0.01, 9.094, 16.243], [2.365, 18.608, 16.365], [4.797, 6.003, 20.284], [7.676, 9.526, 20.305], [3.85, 10.745, 20.23], [-0.021, 11.844, 20.008], [6.724, 14.247, 20.242], [2.866, 15.433, 20.004], [4.235, 8.321, 23.758], [7.131, 11.858, 23.758], [3.285, 13.037, 23.758], [-0.56, 14.216, 23.758], [0.389, 9.5, 23.758], [2.336, 17.754, 23.758], [4.71, 5.963, 27.299], [7.606, 9.5, 27.299], [3.76, 10.679, 27.299], [-0.086, 11.858, 27.299], [6.656, 14.216, 27.299], [2.81, 15.396, 27.299]]}, "work_of_adhesion_is_capped": "The calculated work to part is larger than the metal's own work of cohesion, so the work of adhesion is the latter. The work to part is the interface's, and a margin of under about 0.1 J/m² doesn't settle which would break first.", "run_times": ["search of a film's placings with PET-MAD (96 atoms): 69 s on 16 vCPUs (AMD EPYC).", "r²SCAN+rVV10 relaxation of a slab, 5 runs (24 to 96 atoms): 27 to 404 s each on 16 vCPUs (AMD EPYC, Intel Xeon)."]}